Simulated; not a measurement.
{"formula": "Cs4Mn3InCl12", "space_group": "Im-3m", "property": "electric field gradients and quadrupole couplings", "method": {"name": "r²SCAN+U+rVV10 (U = 1.7 eV on Mn)", "program": "dft", "known_error": "In our tests on 74 crystals, none a known magnet or with a U, 83 quadrupole couplings lay typically 10% from the measured ones, but small ones can be far off, and in four salts with nearly degenerate d orbitals Fe's Mössbauer splittings were mostly 1.6 to 3 times too large."}, "notes": ["The gradients are for atoms at rest. Vzz is the tensor's principal value of largest size. A coupling is the size of eQVzz/h, for the isotope's tabulated quadrupole moment Q (Stone, IAEA, INDC(NDS)-0833, 2021). A site's number counts its element's sites in the structure's order.", "Spin–orbit coupling is left out, which can move the gradients at and beside In. In our tests it moved some heavy elements' by next to nothing, and Bi's in Bi₂Se₃ by over half.", "The gradients are those of the magnetic state, whose order, uneven filling of the orbitals or slight distortion can give a site a gradient or an asymmetry that the structure's symmetry forbids. Where it makes a site's atoms differ, the largest is given. An NQR line leaves out the hyperfine field of that order, which would split it.", "The remaining notes are on the crystal's structure and ground state.", "In our tests on five chlorides and bromides, the gap in r²SCAN with a U was up to 1.5 eV too narrow.", "r²SCAN+U+rVV10 can choose the wrong magnetic order, or give one to a crystal that really has none."], "caution": "The crystal's structure or ground state is in some doubt; see the notes after the results.", "values": {"sites": {"Cs": {"Vzz_1e21_V_per_m2": 1.62, "asymmetry": 0.0, "isotope": "133Cs", "quadrupole_coupling_size_MHz": 0.135, "highest_NQR_line_MHz": 0.029}, "Mn": {"Vzz_1e21_V_per_m2": -1.97, "asymmetry": 0.0, "isotope": "55Mn", "quadrupole_coupling_size_MHz": 15.7, "highest_NQR_line_MHz": 4.72}, "In": {"Vzz_1e21_V_per_m2": 0.0}, "Cl1": {"Vzz_1e21_V_per_m2": 10.2, "asymmetry": 0.0, "Vzz_axis": "along ⟨100⟩ (towards a neighbouring Mn)", "isotope": "35Cl", "quadrupole_coupling_size_MHz": 20.2, "highest_NQR_line_MHz": 10.1}, "Cl2": {"Vzz_1e21_V_per_m2": 11.8, "asymmetry": 0.0, "Vzz_axis": "along ⟨100⟩ (along its bonds to In and Mn)", "isotope": "35Cl", "quadrupole_coupling_size_MHz": 23.3, "highest_NQR_line_MHz": 11.6}}}, "structure": {"cell": {"a": 10.322}, "sites": [["Cs", "8c", 0.25, 0.25, 0.25], ["Mn", "6b", 0, 0.5, 0.5], ["In", "2a", 0, 0, 0], ["Cl", "12d", 0.25, 0, 0.5], ["Cl", "12e", 0.2607, 0, 0]], "relaxed_in": "r²SCAN+U+rVV10 (U = 1.7 eV on Mn)", "starting_structure": "a calculated one from the Alexandria database"}, "ground_state": {"method": "r²SCAN+U+rVV10", "program": "dft", "energy_above_hull_meV_per_atom": 38, "magnetic_order": "antiferromagnetic"}, "notes_on_the_results": {"notes": ["By Löwdin's projections, Cl1's p orbital along the axis of Vzz holds 1.80 electrons, and the two across it 1.89 each on average; Cl2's p orbital along the axis of Vzz holds 1.72 electrons, and the two across it 1.88 each on average. These counts move charge from anions to cations, so they compare only between sites with like neighbours, and to about 0.03 electron. In our tests an imbalance of under 0.2 electron followed the gradient poorly.", "The remaining notes are on the crystal's structure and ground state.", "The electrons with a U may settle in several states, and this is the lowest that a search found in this cell."]}, "run_times": {"this_property": ["r²SCAN+U+rVV10 single point with electric field gradients (40 atoms, 108 k-points, spin-polarised): 1.8 min on 16 vCPUs (Intel Xeon).", "r²SCAN+U+rVV10 single point (40 atoms, 108 k-points, spin-polarised): 75 s on 16 vCPUs (Intel Xeon).", "Together these used 48 vCPU-minutes."]}}